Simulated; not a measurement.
{"formula": "LaY2Mg5", "space_group": "I4/mmm", "property": "relaxed structure and formation energy", "method": {"name": "r²SCAN", "program": "dft", "known_error": "On alloys and other crystals with few anions or none in our tests, it missed measured formation enthalpies by 0.05 eV per atom and volumes by 1.5% on average. Its competing phases and elements may have used any of our builds. Put on one zero, their energies agreed within 0.13 meV per atom in nine of ten, but about one magnetic run in fifty ended in another state."}, "notes": ["A learned potential took the relaxation's first steps, and DFT finished it. No distortion of lower symmetry was looked for, except any that an order of spins or orbitals brings, so the crystal may be unstable against one.", "The hull is built from a list of measured and predicted phases of these elements, in the same method. Most of those were relaxed by a learned potential and then loosely by DFT, which in a few left the potential's cell as it was.", "In our tests the cohesive energies of 22 transition metals missed by 0.4 eV per atom on average, and a compound carries its elements' errors in proportion.", "The states at the Fermi level are averaged over about 0.1 eV.", "A label such as Mg1 counts that element's sites, in the structure's order.", "The formation energy is relative to double hcp La, hcp Y (ferromagnetic in r²SCAN, unlike the real metal; the moments lower that metal by about 40 meV per Y atom) and hcp Mg.", "Our list of phases has no other structure of this formula, so none was compared."], "caution": "Some of these results are doubtful; see the notes after them.", "structure": {"cell": {"a": 5.351, "c": 15.197}, "sites": [["La", "2a", 0, 0, 0], ["Y", "4e", 0, 0, 0.2604], ["Mg", "2b", 0, 0, 0.5], ["Mg", "8g", 0, 0.5, 0.1239]], "relaxed_in": "r²SCAN", "before_relaxation": {"source": "a calculated one from the Alexandria database", "space_group": "I4/mmm", "cell": {"a": 5.335, "c": 15.241}, "sites": [["La", "2a", 0, 0, 0], ["Y", "4e", 0, 0, 0.26], ["Mg", "2b", 0, 0, 0.5], ["Mg", "8g", 0, 0.5, 0.1239]]}}, "values": {"formation_energy_eV_per_atom": -0.114, "energy_above_hull_meV_per_atom": 18, "cohesive_energy_eV_per_atom": 2.7, "band_gap_eV": 0.0, "states_at_fermi_level_per_eV_per_atom": 0.66, "unenhanced_sommerfeld_coefficient_mJ_per_K2_per_mol_of_atoms": 1.56, "density_g_per_cm3": 3.34, "volume_Å3_per_atom": 27.2, "magnetic_order": "ferromagnetic", "kind_of_order_is_decided_in_this_method": false, "net_moment_μB_per_formula_unit": 0.47, "dimensions_of_bonding": 3, "is_polar": false, "nearest_neighbours_Å": {"Y–Mg": 3.2, "La–Mg": 3.27, "Mg–Mg": 3.27}, "neighbours": {"La": "12 Mg (8 at 3.27 and 4 at 3.78 Å)", "Y": "9 Mg (4 at 3.20, 4 at 3.38 and 1 at 3.64 Å) and 4 Y at 3.80 Å", "Mg1": "8 Mg at 3.27 Å, 2 Y at 3.64 Å and 4 La at 3.78 Å", "Mg2": "4 Y (2 at 3.20 and 2 at 3.38 Å), 2 La at 3.27 Å and 2 Mg at 3.27 Å"}, "shortest_distances_of_other_pairs_Å": {"La–Y": 3.96}, "lowest_mixture_of_other_formulas": [{"formula": "LaMg3", "space_group": "Fm-3m", "share_of_atoms": 0.5, "formation_energy_eV_per_atom": -0.152, "structure_is_from": "the Materials Project"}, {"formula": "YMg", "space_group": "Pm-3m", "share_of_atoms": 0.5, "formation_energy_eV_per_atom": -0.112, "structure_is_from": "the Materials Project"}], "energy_above_that_mixture_meV_per_atom": 18}, "notes_on_the_results": {"notes": ["The relaxed crystal is itself among the listed phases, one from Alexandria.", "The magnetic order is undecided, since a rougher run with opposed spins, which are slight within the atomic spheres, ended near or below parallel spins and wasn't followed up. DFT often gives a metal weak moments that the real one lacks, so this one's may not be real."]}, "run_times": {"relaxation_and_ground_state": ["The learned potential PET-MAD, first guess at the structure, which DFT may not use (8 atoms): 13 s on 4 vCPUs (AMD EPYC).", "r²SCAN single point, 10 runs (8 atoms): from 6 s (147 k-points, light settings) to 24 s (392 k-points, spin-polarised) on 4 vCPUs (AMD EPYC), summing to 2.5 min.", "r²SCAN single point, 4 runs (16 atoms, spin-polarised, light settings): from 7 s (100 k-points) to 14 s (128 k-points) on 16 vCPUs (AMD EPYC), summing to 41 s.", "r²SCAN relaxation (8 atoms, 200 k-points, spin-polarised, 5 steps): 12 s on 16 vCPUs (AMD EPYC).", "r²SCAN relaxation (8 atoms, 200 k-points, 5 steps): 22 s on 4 vCPUs (AMD EPYC).", "r²SCAN single point with band energies (8 atoms, 392 k-points, bands at 99 k-points, spin-polarised): 15 s on 16 vCPUs (AMD EPYC).", "Together these used 31 vCPU-minutes."]}}